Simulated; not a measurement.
{"material": "amorphous AlTaO₄ on Ge₇Sn", "family": "amorphous insulators on silicon, germanium and other cubic channels", "design": {"channel": "Ge7Sn", "host": "Al", "guest": "Ta", "share": 0.5, "nitrogen": 0}, "what": "one periodic stack of amorphous AlTaO₄ and Ge₇Sn(001), with two interfaces", "formula": "Al23Sn12Ta23Ge76O108", "method": "A stack is periodic, with two abrupt interfaces on Ge₇Sn(001), and has no native oxide, interlayer, hydrogen or fixed charge. The insulator has just enough extra anions to take the electrons of the faces' cut bonds. The channel is an unstrained, ordered cell of eight atoms, and not a random alloy. The insulator was melted and quenched between the faces by the learned potential PET-MAD, with every mass set to 25 u, under restraints that keep the channel whole, its back bonds free of anions, the anions apart and the film unpolarised. Then r²SCAN relaxed it for up to about eight steps at one k-point, with the channel's inner planes held, and lined up the two sides by the potentials at their atoms. The insulator's edges are medians over 6 cells of the glass alone, which PET-MAD quenched and r²SCAN relaxed. They are from PBE0 with 1/ε∞ of exact exchange, in one snapshot of PET-MAD's zero-point and 300 K vibrations. The channel's edges are HSE06's at r²SCAN's lattice, with the valence edge raised as spin–orbit coupling raises r²SCAN's. The code is our DFT code, but for the channel's lattice and spin–orbit shift and the glass's ε∞, which are VASP's.", "check_against_measurements": {"summary": "This method failed its check, against internal photoemission from one group on 12 channels and photoemission from seven groups on silicon. Between channels, a change in the insulator's conduction edge over the channel's valence edge was 0.68 eV off (root mean square), where 0.5 was allowed and predicting no change gives 0.70. A change of insulator was 0.69 eV off for electrons, against 0.64, and 0.87 for holes, against 0.92. Without silica, both were about twice as far off as predicting no change. Against internal photoemission, the conduction edges of insulators other than silica lay 0.5 eV too low on silicon, on average, and 0.5 eV too high on germanium. Barriers for holes were 0.7 eV too high on average, and Al₂O₃'s and HfO₂'s on silicon 0.9 to 2.3 eV too high. Nine of the alloy channels weren't compared, SiGe among them. The channel's gap, which the barrier for electrons subtracts, is unchecked, as are the density, the permittivity and the bonds.", "properties": {}}, "caveats": ["The potential feels no long-range field, and it sets where the ions near the interface end up, and so the interface's dipole. Melting eight pairs again in r²SCAN moved their mean barriers by up to 0.7 eV, and the standard errors leave that out.", "A stack has a gap if r²SCAN gives it over 0.3 eV at its one k-point. The others are averaged in, and the mean is unsound if they are the majority.", "By our own rule, a cell is partly crystallised if its cations' strongest Bragg peak is over half a perfect crystal's. Glassy ones have 0.15 to 0.4 of it, and some lie between.", "The hybrid's gaps of these glasses can miss those of real films by about 2 eV either way. Silica's is 9.9 eV against a measured 8.9 (Afanas'ev and Stesmans, 2000)."], "caution": "Some of these results are doubtful; see the notes after them.", "against_photoemission": "This very pair wasn't compared. In the check's Al₂O₃ on Ge₇Sn, the insulator's conduction edge over the channel's valence edge is within 0.1 eV of one group's measured value, and the barrier for holes is 0.97 eV above what follows from that group's gap of the insulator. This design may miss by another amount.", "this_stack": {"electron_barrier_ev": 2.31, "hole_barrier_ev": 4.033, "r2scan_gap_at_one_k_point_ev": 0.44}, "mean_of_all_stacks": {"electron_barrier_ev": 2.465, "hole_barrier_ev": 3.878, "percent_with_a_gap": 80.0}, "partly_crystallised": false, "strongest_bragg_peak_of_the_cations": 0.26, "mean_atom_of_the_channel_faces": {"bonds_to_insulator_anions": 2.062, "bonds_to_insulator_cations": 0.062, "bonds_along_the_face": 0.0, "share_with_under_four_bonds": 0.0}, "largest_force_left_ev_angstrom": 0.306, "quench_ps": 14.1, "structure_from_learned_potential": {"lattice_angstrom": [[11.592, 0.0, 0.0], [0.0, 11.592, 0.0], [0.0, 0.0, 33.786]], "sites_fractional": [["Ge", 0.014, 0.0149, 0.4391], ["Ge", 0.2139, 0.2281, 0.4389], ["Ge", 0.0108, 0.5031, 0.4203], ["Ge", 0.1874, 0.7192, 0.429], ["Ge", 0.5293, 0.0191, 0.4396], ["Ge", 0.8062, 0.3196, 0.4362], ["Ge", 0.5098, 0.5362, 0.4401], ["Ge", 0.7146, 0.7341, 0.4313], ["Ge", 0.1292, 0.3631, 0.386], ["Sn", 0.3742, 0.127, 0.3946], ["Ge", 0.1104, 0.8796, 0.3882], ["Sn", 0.366, 0.6304, 0.3901], ["Ge", 0.6275, 0.39, 0.3952], ["Sn", 0.8702, 0.134, 0.3937], ["Ge", 0.6187, 0.8811, 0.3897], ["Sn", 0.8658, 0.634, 0.3844], ["Ge", 0.0005, 0.2483, 0.3436], ["Ge", 0.2483, 0.9967, 0.3464], ["Ge", 0.0012, 0.759, 0.3419], ["Ge", 0.2482, 0.4929, 0.3441], ["Ge", 0.506, 0.2574, 0.3486], ["Ge", 0.7468, 0.999, 0.3462], ["Ge", 0.5, 0.757, 0.3448], ["Ge", 0.7403, 0.4951, 0.3435], ["Ge", 0.125, 0.125, 0.3016], ["Ge", 0.375, 0.375, 0.3016], ["Ge", 0.125, 0.625, 0.3016], ["Ge", 0.375, 0.875, 0.3016], ["Ge", 0.625, 0.125, 0.3016], ["Ge", 0.875, 0.375, 0.3016], ["Ge", 0.625, 0.625, 0.3016], ["Ge", 0.875, 0.875, 0.3016], ["Ge", 0.0041, 0.9959, 0.2602], ["Ge", 0.2459, 0.2541, 0.2602], ["Ge", 0.0041, 0.4959, 0.2602], ["Ge", 0.2459, 0.7541, 0.2602], ["Ge", 0.5041, 0.9959, 0.2602], ["Ge", 0.7459, 0.2541, 0.2602], ["Ge", 0.5041, 0.4959, 0.2602], ["Ge", 0.7459, 0.7541, 0.2602], ["Ge", 0.125, 0.375, 0.2159], ["Sn", 0.375, 0.125, 0.2159], ["Ge", 0.125, 0.875, 0.2159], ["Sn", 0.375, 0.625, 0.2159], ["Ge", 0.625, 0.375, 0.2159], ["Sn", 0.875, 0.125, 0.2159], ["Ge", 0.625, 0.875, 0.2159], ["Sn", 0.875, 0.625, 0.2159], ["Ge", 0.0041, 0.2541, 0.1716], ["Ge", 0.2459, 0.9959, 0.1716], ["Ge", 0.0041, 0.7541, 0.1716], ["Ge", 0.2459, 0.4959, 0.1716], ["Ge", 0.5041, 0.2541, 0.1716], ["Ge", 0.7459, 0.9959, 0.1716], ["Ge", 0.5041, 0.7541, 0.1716], ["Ge", 0.7459, 0.4959, 0.1716], ["Ge", 0.125, 0.125, 0.1301], ["Ge", 0.375, 0.375, 0.1301], ["Ge", 0.125, 0.625, 0.1301], ["Ge", 0.375, 0.875, 0.1301], ["Ge", 0.625, 0.125, 0.1301], ["Ge", 0.875, 0.375, 0.1301], ["Ge", 0.625, 0.625, 0.1301], ["Ge", 0.875, 0.875, 0.1301], ["Ge", 0.0047, 0.9992, 0.0892], ["Ge", 0.2498, 0.249, 0.0878], ["Ge", 0.0037, 0.5005, 0.0884], ["Ge", 0.252, 0.7462, 0.0882], ["Ge", 0.505, 0.0003, 0.0874], ["Ge", 0.7492, 0.2489, 0.0895], ["Ge", 0.4997, 0.5021, 0.0897], ["Ge", 0.7486, 0.7543, 0.0871], ["Ge", 0.1373, 0.3844, 0.0476], ["Sn", 0.3838, 0.1316, 0.0403], ["Ge", 0.1264, 0.8715, 0.0496], ["Sn", 0.3857, 0.628, 0.0393], ["Ge", 0.6162, 0.369, 0.0517], ["Sn", 0.8875, 0.1354, 0.0427], ["Ge", 0.6358, 0.8871, 0.0439], ["Sn", 0.8844, 0.6335, 0.0408], ["Ge", 0.9982, 0.2977, 0.0015], ["Ge", 0.2637, 0.9687, 0.007], ["Ge", 0.0108, 0.7757, 0.9965], ["Ge", 0.2746, 0.4696, 0.9996], ["Ge", 0.5089, 0.2749, 0.9982], ["Ge", 0.7937, 0.9758, 0.0006], ["Ge", 0.5007, 0.7854, 0.9991], ["Ge", 0.749, 0.475, 0.0111], ["O", 0.1224, 0.8335, 0.5759], ["Ta", 0.5012, 0.1017, 0.6286], ["Ta", 0.2991, 0.7389, 0.6666], ["O", 0.8033, 0.6998, 0.8667], ["O", 0.0697, 0.7578, 0.9484], ["O", 0.0366, 0.9702, 0.6383], ["O", 0.1845, 0.0971, 0.588], ["O", 0.6915, 0.298, 0.5587], ["Ta", 0.6099, 0.7353, 0.6741], ["O", 0.5029, 0.2474, 0.6074], ["O", 0.0599, 0.5217, 0.8056], ["O", 0.1279, 0.1895, 0.6717], ["O", 0.1369, 0.7619, 0.7908], ["O", 0.4279, 0.5142, 0.4821], ["O", 0.9, 0.4168, 0.9005], ["O", 0.0826, 0.1037, 0.8927], ["O", 0.3744, 0.4029, 0.552], ["O", 0.5189, 0.9637, 0.7608], ["O", 0.9239, 0.7312, 0.6183], ["O", 0.1973, 0.4916, 0.9559], ["O", 0.2634, 0.5462, 0.7686], ["O", 0.6476, 0.0418, 0.6161], ["Ta", 0.2576, 0.5396, 0.9021], ["O", 0.0986, 0.6033, 0.4476], ["O", 0.0146, 0.8984, 0.747], ["O", 0.5633, 0.7862, 0.9524], ["O", 0.4209, 0.0061, 0.5951], ["O", 0.2628, 0.6321, 0.5362], ["O", 0.9353, 0.8789, 0.8921], ["Al", 0.582, 0.6982, 0.7752], ["Al", 0.804, 0.6687, 0.5958], ["Al", 0.0968, 0.152, 0.8214], ["O", 0.2492, 0.6038, 0.8514], ["O", 0.3341, 0.5808, 0.6877], ["O", 0.8216, 0.1666, 0.8058], ["O", 0.7769, 0.8023, 0.4729], ["Ta", 0.064, 0.811, 0.6267], ["Al", 0.4198, 0.3777, 0.6015], ["Ta", 0.8753, 0.8393, 0.5147], ["O", 0.8519, 0.4328, 0.8224], ["O", 0.2428, 0.1811, 0.8342], ["Al", 0.566, 0.3052, 0.7584], ["O", 0.5267, 0.2642, 0.9437], ["O", 0.5276, 0.0983, 0.686], ["O", 0.4685, 0.2378, 0.8668], ["O", 0.032, 0.6426, 0.7346], ["O", 0.6327, 0.1172, 0.4598], ["O", 0.0405, 0.7822, 0.6836], ["O", 0.8493, 0.5046, 0.7487], ["O", 0.7838, 0.9958, 0.7416], ["O", 0.1599, 0.8656, 0.8815], ["O", 0.8153, 0.9484, 0.5512], ["Al", 0.7705, 0.7311, 0.8182], ["Ta", 0.1849, 0.7674, 0.528], ["O", 0.0522, 0.3976, 0.7326], ["O", 0.6708, 0.7224, 0.6177], ["Ta", 0.6132, 0.0165, 0.7226], ["O", 0.6678, 0.8209, 0.7936], ["O", 0.3588, 0.8524, 0.9912], ["O", 0.2522, 0.7832, 0.7167], ["O", 0.3722, 0.1347, 0.5285], ["O", 0.7422, 0.3491, 0.6542], ["O", 0.8984, 0.5412, 0.675], ["O", 0.7207, 0.2108, 0.89], ["O", 0.6512, 0.1811, 0.9933], ["O", 0.1041, 0.1726, 0.7697], ["O", 0.3775, 0.8949, 0.9097], ["Ta", 0.7677, 0.4643, 0.6941], ["Al", 0.6777, 0.9827, 0.569], ["O", 0.0191, 0.6062, 0.8751], ["Ta", 0.2401, 0.8386, 0.9272], ["O", 0.3898, 0.9897, 0.8281], ["O", 0.7647, 0.7245, 0.5491], ["O", 0.0336, 0.2751, 0.8477], ["O", 0.9593, 0.9498, 0.4829], ["O", 0.6414, 0.8913, 0.6877], ["O", 0.7738, 0.2827, 0.4856], ["O", 0.009, 0.7488, 0.5213], ["O", 0.8878, 0.8635, 0.9873], ["O", 0.5052, 0.6342, 0.5526], ["O", 0.4616, 0.7549, 0.6539], ["Ta", 0.9839, 0.4411, 0.8536], ["Al", 0.8409, 0.4818, 0.9414], ["Al", 0.8614, 0.8622, 0.7452], ["O", 0.557, 0.6981, 0.7257], ["O", 0.332, 0.1299, 0.655], ["Al", 0.109, 0.7773, 0.7333], ["O", 0.3074, 0.8796, 0.5366], ["O", 0.917, 0.4192, 0.451], ["O", 0.6408, 0.3398, 0.8076], ["Al", 0.5253, 0.8828, 0.9151], ["Ta", 0.6587, 0.1403, 0.9388], ["O", 0.5714, 0.877, 0.557], ["O", 0.5951, 0.0816, 0.8271], ["Ta", 0.5214, 0.894, 0.8177], ["O", 0.6661, 0.5722, 0.6778], ["Ta", 0.3246, 0.4683, 0.7263], ["O", 0.7871, 0.518, 0.5935], ["O", 0.2475, 0.8908, 0.6444], ["O", 0.8723, 0.6296, 0.9433], ["O", 0.4493, 0.2196, 0.7796], ["Ta", 0.6911, 0.2041, 0.8351], ["O", 0.6591, 0.1744, 0.7451], ["O", 0.1906, 0.9669, 0.961], ["O", 0.0557, 0.2673, 0.9537], ["O", 0.701, 0.4763, 0.9618], ["O", 0.6819, 0.3967, 0.7396], ["O", 0.6025, 0.0849, 0.5395], ["Al", 0.7436, 0.462, 0.7856], ["Al", 0.8084, 0.1435, 0.7541], ["O", 0.9113, 0.2061, 0.7237], ["O", 0.4748, 0.9523, 0.4825], ["Ta", 0.6399, 0.2148, 0.5075], ["Al", 0.9347, 0.6766, 0.6937], ["Al", 0.4167, 0.3066, 0.9107], ["O", 0.1822, 0.6826, 0.6344], ["O", 0.2521, 0.3218, 0.7146], ["Al", 0.6086, 0.732, 0.5638], ["O", 0.2806, 0.2405, 0.9184], ["O", 0.6182, 0.638, 0.4554], ["Al", 0.3667, 0.2851, 0.5153], ["Al", 0.9968, 0.5153, 0.7578], ["O", 0.5802, 0.8647, 0.8676], ["O", 0.2905, 0.6814, 0.9281], ["O", 0.5567, 0.026, 0.9294], ["O", 0.5464, 0.4624, 0.6087], ["O", 0.3853, 0.3721, 0.9858], ["Ta", 0.4286, 0.9857, 0.5361], ["Ta", 0.6881, 0.3968, 0.6018], ["O", 0.3189, 0.3748, 0.6384], ["O", 0.6885, 0.6052, 0.7971], ["Ta", 0.1291, 0.2542, 0.905], ["O", 0.4667, 0.4156, 0.7409], ["O", 0.2574, 0.3018, 0.481], ["O", 0.7824, 0.0422, 0.9526], ["Al", 0.0476, 0.9656, 0.8775], ["O", 0.1156, 0.1191, 0.4565], ["Al", 0.1833, 0.6212, 0.8059], ["Ta", 0.3992, 0.1535, 0.826], ["Al", 0.0311, 0.8698, 0.7982], ["O", 0.2044, 0.7981, 0.4732], ["O", 0.4634, 0.7506, 0.8035], ["Ta", 0.9295, 0.7161, 0.9011], ["Ta", 0.0678, 0.2443, 0.7231], ["Al", 0.3982, 0.5528, 0.5311], ["O", 0.8165, 0.7553, 0.7122], ["O", 0.511, 0.2974, 0.4971], ["O", 0.8884, 0.8063, 0.7967], ["O", 0.1414, 0.4166, 0.8859], ["O", 0.8904, 0.4043, 0.9872], ["O", 0.3897, 0.4529, 0.9017], ["Al", 0.2707, 0.2641, 0.666], ["O", 0.0475, 0.0003, 0.8255], ["Ta", 0.1855, 0.0474, 0.6359]]}, "structure_after_r2scan": {"lattice_angstrom": [[11.592, 0.0, 0.0], [0.0, 11.592, 0.0], [0.0, 0.0, 33.786]], "sites_fractional": [["Ge", 0.0188, 0.0114, 0.4349], ["Ge", 0.2177, 0.2261, 0.4347], ["Ge", 0.0124, 0.5, 0.4172], ["Ge", 0.1918, 0.716, 0.4268], ["Ge", 0.533, 0.0092, 0.435], ["Ge", 0.8073, 0.315, 0.432], ["Ge", 0.5185, 0.5316, 0.4357], ["Ge", 0.7231, 0.7309, 0.4276], ["Ge", 0.1312, 0.3612, 0.384], ["Sn", 0.379, 0.1239, 0.3934], ["Ge", 0.1148, 0.8754, 0.3869], ["Sn", 0.3692, 0.6271, 0.3893], ["Ge", 0.6315, 0.3875, 0.3938], ["Sn", 0.873, 0.1306, 0.3922], ["Ge", 0.6235, 0.8754, 0.3873], ["Sn", 0.8707, 0.6307, 0.3819], ["Ge", 0.0011, 0.2477, 0.3423], ["Ge", 0.2499, 0.9957, 0.3453], ["Ge", 0.0027, 0.76, 0.3405], ["Ge", 0.2492, 0.493, 0.3429], ["Ge", 0.5078, 0.2571, 0.3472], ["Ge", 0.7477, 0.9984, 0.3446], ["Ge", 0.4997, 0.7552, 0.3435], ["Ge", 0.7406, 0.4944, 0.342], ["Ge", 0.125, 0.125, 0.3016], ["Ge", 0.375, 0.375, 0.3016], ["Ge", 0.125, 0.625, 0.3016], ["Ge", 0.375, 0.875, 0.3016], ["Ge", 0.625, 0.125, 0.3016], ["Ge", 0.875, 0.375, 0.3016], ["Ge", 0.625, 0.625, 0.3016], ["Ge", 0.875, 0.875, 0.3016], ["Ge", 0.0041, 0.9959, 0.2602], ["Ge", 0.2459, 0.2541, 0.2602], ["Ge", 0.0041, 0.4959, 0.2602], ["Ge", 0.2459, 0.7541, 0.2602], ["Ge", 0.5041, 0.9959, 0.2602], ["Ge", 0.7459, 0.2541, 0.2602], ["Ge", 0.5041, 0.4959, 0.2602], ["Ge", 0.7459, 0.7541, 0.2602], ["Ge", 0.125, 0.375, 0.2159], ["Sn", 0.375, 0.125, 0.2159], ["Ge", 0.125, 0.875, 0.2159], ["Sn", 0.375, 0.625, 0.2159], ["Ge", 0.625, 0.375, 0.2159], ["Sn", 0.875, 0.125, 0.2159], ["Ge", 0.625, 0.875, 0.2159], ["Sn", 0.875, 0.625, 0.2159], ["Ge", 0.0041, 0.2541, 0.1716], ["Ge", 0.2459, 0.9959, 0.1716], ["Ge", 0.0041, 0.7541, 0.1716], ["Ge", 0.2459, 0.4959, 0.1716], ["Ge", 0.5041, 0.2541, 0.1716], ["Ge", 0.7459, 0.9959, 0.1716], ["Ge", 0.5041, 0.7541, 0.1716], ["Ge", 0.7459, 0.4959, 0.1716], ["Ge", 0.125, 0.125, 0.1301], ["Ge", 0.375, 0.375, 0.1301], ["Ge", 0.125, 0.625, 0.1301], ["Ge", 0.375, 0.875, 0.1301], ["Ge", 0.625, 0.125, 0.1301], ["Ge", 0.875, 0.375, 0.1301], ["Ge", 0.625, 0.625, 0.1301], ["Ge", 0.875, 0.875, 0.1301], ["Ge", 0.0009, 0.002, 0.0888], ["Ge", 0.2486, 0.247, 0.0873], ["Ge", 0.0034, 0.4974, 0.0882], ["Ge", 0.2509, 0.7466, 0.0883], ["Ge", 0.5044, 0.999, 0.0871], ["Ge", 0.7481, 0.2486, 0.0887], ["Ge", 0.5006, 0.5011, 0.0888], ["Ge", 0.7455, 0.753, 0.087], ["Ge", 0.129, 0.3752, 0.0462], ["Sn", 0.3794, 0.1256, 0.0385], ["Ge", 0.1204, 0.8695, 0.0502], ["Sn", 0.3751, 0.6193, 0.0386], ["Ge", 0.6147, 0.3663, 0.0495], ["Sn", 0.8775, 0.13, 0.0396], ["Ge", 0.6257, 0.8788, 0.0427], ["Sn", 0.8757, 0.6232, 0.0412], ["Ge", 0.9913, 0.289, 0.9982], ["Ge", 0.25, 0.9666, 0.0054], ["Ge", 0.9991, 0.7694, 0.0006], ["Ge", 0.2654, 0.4591, 0.9991], ["Ge", 0.5035, 0.2696, 0.9972], ["Ge", 0.7825, 0.9651, 1.0], ["Ge", 0.4839, 0.7789, 0.9985], ["Ge", 0.7473, 0.4677, 0.0068], ["O", 0.1474, 0.8031, 0.5784], ["Ta", 0.5099, 0.0902, 0.6276], ["Ta", 0.3261, 0.7152, 0.6667], ["O", 0.8764, 0.66, 0.8556], ["O", 0.0669, 0.7468, 0.9534], ["O", 0.0586, 0.9201, 0.6441], ["O", 0.1897, 0.0571, 0.5923], ["O", 0.681, 0.2904, 0.5525], ["Ta", 0.6408, 0.7132, 0.6736], ["O", 0.5123, 0.2378, 0.607], ["O", 0.0834, 0.5139, 0.8114], ["O", 0.1368, 0.1584, 0.6746], ["O", 0.1538, 0.7423, 0.7885], ["O", 0.4394, 0.5049, 0.4781], ["O", 0.8885, 0.4158, 0.8931], ["O", 0.0872, 0.0799, 0.8828], ["O", 0.3865, 0.3904, 0.5473], ["O", 0.5408, 0.9336, 0.7586], ["O", 0.9439, 0.6969, 0.6094], ["O", 0.1853, 0.478, 0.9557], ["O", 0.2826, 0.5271, 0.7694], ["O", 0.6568, 0.0358, 0.6127], ["Ta", 0.2465, 0.5332, 0.9026], ["O", 0.1016, 0.5999, 0.4442], ["O", 0.0353, 0.8662, 0.7391], ["O", 0.5431, 0.7824, 0.9514], ["O", 0.4341, 0.9997, 0.5916], ["O", 0.2778, 0.6222, 0.5313], ["O", 0.9207, 0.8635, 0.8915], ["Al", 0.6, 0.6772, 0.7763], ["Al", 0.8148, 0.6464, 0.5903], ["Al", 0.0988, 0.1241, 0.8244], ["O", 0.2704, 0.5975, 0.8521], ["O", 0.3582, 0.5512, 0.6877], ["O", 0.8355, 0.1347, 0.8062], ["O", 0.7867, 0.7956, 0.4698], ["Ta", 0.0788, 0.765, 0.6269], ["Al", 0.4191, 0.3618, 0.5983], ["Ta", 0.8853, 0.8348, 0.5115], ["O", 0.8916, 0.4198, 0.809], ["O", 0.2483, 0.1603, 0.8307], ["Al", 0.5822, 0.2799, 0.7577], ["O", 0.5224, 0.2604, 0.9425], ["O", 0.5424, 0.077, 0.6849], ["O", 0.4648, 0.2227, 0.8661], ["O", 0.0402, 0.6066, 0.7415], ["O", 0.6408, 0.1051, 0.4535], ["O", 0.0539, 0.7128, 0.6819], ["O", 0.857, 0.4977, 0.7411], ["O", 0.8041, 0.9734, 0.7374], ["O", 0.1324, 0.8214, 0.8852], ["O", 0.8247, 0.9407, 0.5485], ["Al", 0.7987, 0.7056, 0.8148], ["Ta", 0.1997, 0.7585, 0.5264], ["O", 0.06, 0.368, 0.7443], ["O", 0.689, 0.7066, 0.6151], ["Ta", 0.6308, 0.9941, 0.7204], ["O", 0.6816, 0.7954, 0.8], ["O", 0.3412, 0.8473, 0.9871], ["O", 0.2668, 0.7472, 0.7162], ["O", 0.3824, 0.1263, 0.5248], ["O", 0.7404, 0.3224, 0.648], ["O", 0.9145, 0.4987, 0.6704], ["O", 0.7224, 0.1909, 0.8891], ["O", 0.646, 0.1737, 0.9909], ["O", 0.1025, 0.1384, 0.7713], ["O", 0.357, 0.885, 0.9043], ["Ta", 0.7791, 0.4303, 0.689], ["Al", 0.687, 0.9752, 0.5659], ["O", 0.0655, 0.5749, 0.8879], ["Ta", 0.2331, 0.8246, 0.93], ["O", 0.3974, 0.9703, 0.823], ["O", 0.7749, 0.7128, 0.5453], ["O", 0.0357, 0.2587, 0.8475], ["O", 0.9637, 0.9466, 0.4787], ["O", 0.6639, 0.8736, 0.6843], ["O", 0.7796, 0.2699, 0.4811], ["O", 0.0227, 0.7516, 0.5193], ["O", 0.8853, 0.8615, 0.986], ["O", 0.5203, 0.6236, 0.5485], ["O", 0.4896, 0.7273, 0.6552], ["Ta", 0.0033, 0.4288, 0.8545], ["Al", 0.8374, 0.4787, 0.9364], ["Al", 0.8817, 0.8393, 0.7363], ["O", 0.5911, 0.6803, 0.726], ["O", 0.3431, 0.1133, 0.6547], ["Al", 0.123, 0.7345, 0.731], ["O", 0.3192, 0.8724, 0.5336], ["O", 0.9157, 0.4156, 0.4469], ["O", 0.6627, 0.3179, 0.8061], ["Al", 0.5054, 0.8784, 0.9142], ["Ta", 0.6458, 0.1278, 0.9373], ["O", 0.5824, 0.8671, 0.5543], ["O", 0.602, 0.0625, 0.8265], ["Ta", 0.5291, 0.8715, 0.8167], ["O", 0.6831, 0.5452, 0.6741], ["Ta", 0.3404, 0.4456, 0.7273], ["O", 0.7834, 0.4979, 0.5887], ["O", 0.2869, 0.8704, 0.6484], ["O", 0.8726, 0.6259, 0.937], ["O", 0.4618, 0.1982, 0.7787], ["Ta", 0.704, 0.1795, 0.8341], ["O", 0.6744, 0.1482, 0.7458], ["O", 0.1792, 0.9629, 0.9583], ["O", 0.0456, 0.2434, 0.9501], ["O", 0.6993, 0.4759, 0.9576], ["O", 0.6993, 0.3673, 0.7368], ["O", 0.6127, 0.0721, 0.534], ["Al", 0.7594, 0.4415, 0.7806], ["Al", 0.824, 0.1186, 0.7539], ["O", 0.9187, 0.1914, 0.7227], ["O", 0.4803, 0.9427, 0.4786], ["Ta", 0.6441, 0.2037, 0.5012], ["Al", 0.9429, 0.6196, 0.7005], ["Al", 0.4095, 0.2931, 0.9095], ["O", 0.2159, 0.6571, 0.6326], ["O", 0.2551, 0.3084, 0.7118], ["Al", 0.6219, 0.7221, 0.5611], ["O", 0.2798, 0.2142, 0.9185], ["O", 0.6258, 0.6341, 0.4504], ["Al", 0.3755, 0.2762, 0.51], ["Al", 0.9925, 0.4837, 0.7685], ["O", 0.5697, 0.8499, 0.8689], ["O", 0.2876, 0.6698, 0.9317], ["O", 0.5327, 0.0225, 0.9277], ["O", 0.5413, 0.4519, 0.6067], ["O", 0.3766, 0.3624, 0.9852], ["Ta", 0.4412, 0.9781, 0.5327], ["Ta", 0.6802, 0.3802, 0.5978], ["O", 0.3084, 0.3467, 0.6311], ["O", 0.7076, 0.5815, 0.7959], ["Ta", 0.13, 0.2288, 0.9038], ["O", 0.4822, 0.3888, 0.7405], ["O", 0.2627, 0.2963, 0.4773], ["O", 0.7591, 0.0191, 0.9509], ["Al", 0.0391, 0.939, 0.8745], ["O", 0.12, 0.1165, 0.4513], ["Al", 0.2069, 0.6076, 0.8061], ["Ta", 0.4054, 0.1345, 0.8246], ["Al", 0.0442, 0.8462, 0.7915], ["O", 0.2127, 0.7923, 0.4713], ["O", 0.4739, 0.7286, 0.8004], ["Ta", 0.9636, 0.7058, 0.9017], ["Ta", 0.0774, 0.2214, 0.7265], ["Al", 0.4128, 0.542, 0.5273], ["O", 0.8317, 0.7272, 0.7055], ["O", 0.5149, 0.2828, 0.4878], ["O", 0.9006, 0.7869, 0.7876], ["O", 0.1513, 0.3859, 0.8843], ["O", 0.8882, 0.3977, 0.9811], ["O", 0.374, 0.4372, 0.9025], ["Al", 0.2698, 0.2435, 0.6638], ["O", 0.0514, 0.9676, 0.8224], ["Ta", 0.1993, 0.0133, 0.6407]]}, "definitions": "The barrier for holes is the channel's valence edge less the insulator's, and that for electrons is the insulator's conduction edge less the channel's. By our own rule, the glass's valence edge passes over one filled level for every 20 anions, which in oxides usually puts it 0.2 to 0.7 eV under the highest, and with nitrogen can put it further. Its conduction edge passes over up to as many empty levels that are spread over fewer than ten atoms.", "notes_on_the_results": {"caveats": ["The channel has next to no gap in this calculation, and any that the real one has would lower the barrier for electrons."]}, "run_times": ["r²SCAN and HSE06 on the channel's crystal in our DFT code (8 atoms): 55 s on 16 vCPUs (Intel Xeon).", "melt, quench and vibrations of the glass with PET-MAD, 6 runs (108 atoms): 1,697 to 1,790 s each on 4 vCPUs (AMD EPYC).", "r²SCAN relaxation of the glass in our DFT code, 6 runs (108 atoms): 125 to 575 s each on 16 vCPUs (AMD EPYC).", "levels of the glass in our DFT code, once with HSE06 and twice with dielectric-dependent PBE0, 6 runs (108 atoms): 189 to 618 s each on 16 vCPUs (AMD EPYC, Intel Xeon).", "melt and quench of the insulator on the channel with PET-MAD, 10 runs (242 atoms): 576 to 2,138 s each on 16 vCPUs (AMD EPYC, Intel Xeon).", "r²SCAN relaxation of the stack in our DFT code, 10 runs (242 atoms): 226 to 485 s each on 16 vCPUs (AMD EPYC, Intel Xeon)."]}